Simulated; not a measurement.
{"formula": "CdSiP2", "space_group": "I-42d", "property": "the optical frequencies, with the atoms that move in each", "method": {"name": "lattice dynamics at Γ, starting from the crystal as relaxed in r²SCAN-L", "program": "VASP 6.6.1", "run_in": "r²SCAN-L", "as_run": ["VASP calculated the vibrations at Γ from displacements in r²SCAN-L, for the relaxed crystal."], "in_general": "The harmonic frequencies at the zone centre of the primitive cell are calculated in the ground state's own method and magnetic order, for a metal or an insulator. They leave out the longitudinal shift, anharmonicity and the rest of the zone, so they can't show that a crystal is stable. Against 15 or more crystals' measurements, r²SCAN's and HSE06's highest frequency was typically 2 or 3% off, more if soft. Our DFT code gives the force constants, or VASP the forces on displaced atoms, from which our own scripts take them. The scripts impose the crystal's symmetry and the acoustic sum rule, and find the modes."}, "notes": ["VASP calculated the vibrations at Γ from displacements in r²SCAN-L, for the relaxed crystal."], "structure": {"cell": {"a": 5.709, "c": 10.443}, "sites": [["Cd", "4a", 0, 0, 0], ["Si", "4b", 0, 0, 0.5], ["P", "8d", 0.2976, 0.25, 0.125]], "relaxed_in": "r²SCAN-L", "starting_structure": "a calculated one from the Open Quantum Materials Database"}, "values": {"lowest_optical_vibration_at_Γ_in_cm⁻¹": 65, "highest_vibration_at_Γ_without_the_longitudinal_shift_in_cm⁻¹": 470}, "notes_on_the_results": {"notes": ["Optical vibrations at Γ in cm⁻¹, each with the element that has the largest share of its kinetic energy: 65 (×2, 82% Cd), 85 (93% Cd), 106 (38% Cd), 150 (×2, 36% Cd), 246 (×2, 50% P), 274 (×2, 86% P), 289 (100% P), 291 (85% P), 311 (61% P), 317 (100% P), 374 (100% P), 433 (66% Si), 438 (×2, 61% Si), 469 (55% P), 470 (×2, 53% Si). In a polar crystal these are the transverse frequencies.", "Each element's frequency in cm⁻¹, if one of its atoms moved in every primitive cell, all in step, with the other atoms held, as a root mean square over sites and directions: Cd 117, Si 364 and P 317. The root mean square of all the frequencies at Γ, with the three acoustic ones as zero, is 295 cm⁻¹."]}, "run_times": {"this_calculation": ["VASP, r²SCAN-L forces in one displaced cell for Γ phonons, 7 runs (8 atoms, 5×5×5 k-mesh): 2.0 to 3.7 min each on 16 vCPUs, summing to 19 min."]}}